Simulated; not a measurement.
{"material": "amorphous SiO₂/largely crystalline HfO₂ with an oxide layer of 75% Tb and 25% Ca", "family": "dipole layers between amorphous silica and largely crystalline hafnia", "design": {"dopant": "Tb", "codopant": "Ca", "share": 25}, "added_cations_1e14_per_cm2": {"Ca": 1.81, "Tb": 5.44}, "method": "Learned potentials made this structure. NEP89 quenched the two films, and PET-MAD relaxed them, and then, with every mass set to 25 u, melted the middle of the stack at 5000 K, held it at 3200 K for 4.5 ps, cooled it to 1400 K in 9 ps and then to 100 K, and relaxed it. r²SCAN in our DFT code at 500 eV (PAW, Γ point, dipole correction) then relaxed it for up to 12 steps, towards 0.12 eV/Å. Atoms tagged 0 stayed where the potentials put them, and those tagged 2 moved as one body. The undoped stacks' and crystalline oxides' values were calculated beforehand in our DFT code, with the same PAW files. A threshold shift is the vacuum step of a blank, which is the same stack with a layer of HfO₂, less this stack's. The learned potential is poor for open 4f shells, so it melted Y in place of Tb, and only the DFT relaxation tells the two apart. There Tb is trivalent, with its 4f electrons held in the core, so their levels are left out of the gap.", "check_against_measurements": "This method missed its check: for six elements, differences between mean shifts were 0.32 V off, where 0.25 was allowed and predicting no change gives 0.44. That supports a large change's direction, and not its size. The other quantities are unchecked. No measured shift was compared for Ca. No measured shift was compared for Tb.", "limits": "There is no silicon channel, gate metal or fixed charge, and the layer was put at the interface by hand. The potentials have no explicit long-range electrostatics. PET-MAD's energies favour large dipoles more than r²SCAN's do, so it probably exaggerates differences between layers. The slab's free faces can set its gap. The melt's height is fixed by an assumed volume for each oxide, which the added thickness mostly repeats.", "note": "This is one small glass. Its step scatters from glass to glass by 0.6 to 1.2 V, depending on the layer, so only the mean of many is a prediction. A state's shares are as our DFT code divides it among the atoms, and another division would give other shares.", "caution": "Some of these results are doubtful; see the notes after them.", "zero_of_the_shifts": "The blank only adds HfO₂ to HfO₂, which should shift nothing, yet its vacuum step lies 0.26 ± 0.05 V from that of the stack with no layer, for an unknown cause. So the zero of these shifts is unsure by about that much, and those from the blank were mostly more negative than the measured ones.", "threshold_shift_of_all_cells_V": {"mean": -0.544, "standard_error": 0.074, "cells": 127, "mean_from_the_stack_with_no_layer": -0.282}, "r2SCAN": {"vacuum_step_hafnia_less_silica_eV": -1.249, "slab_gap_eV": 4.03, "highest_filled_state_shares": {"Si": 0.01, "O": 0.95, "Hf": 0.01, "Tb": 0.02, "Ca": 0.01}, "lowest_empty_state_shares": {"Si": 0.0, "O": 0.4, "Hf": 0.59, "Tb": 0.0, "Ca": 0.0}, "threshold_shift_V": -0.53, "largest_force_left_eV_per_angstrom": 0.133, "dopants": {"Ca": {"effective_coordination_number": 5.34, "oxygen_bond_angstrom": 2.365, "share_of_its_oxygens_on_Si": 0.64, "share_of_its_oxygens_on_Hf": 0.36}, "Tb": {"effective_coordination_number": 5.17, "oxygen_bond_angstrom": 2.269, "share_of_its_oxygens_on_Si": 0.32, "share_of_its_oxygens_on_Hf": 0.71}}, "Si_O_Si_bridges": 43, "oxygens_on_one_Si": 10, "O_O_bonds": 0}, "structure_from_the_learned_potentials": {"cell_angstrom": [10.5, 10.5, 29.0], "elements": "Si O O Si O O O O O O O O O O Si O O O O Si O Si O Si O O O Si O O Si O Si Si O O O O O Si O O Si Si Si Si Si O O O O O O Si Si O O O Si Si Si Si O O O O O O Si Si O O O O O Hf O O Hf Hf O O O Hf Hf O Hf O Hf O O Hf O O O O O O O O O O Hf Hf O Hf O Hf Hf Hf O O Hf O O O O O O O O Hf O O O O O O Hf O O Hf O Hf Hf O Hf O Hf Hf Hf O O O O Tb Tb Tb O Tb O Tb O O Tb Ca O O O Ca O O O", "tags": "0110000011001011011111110101001001100110111010111110011011000011000001101222211212122212221112222212212111211111211122111211212112221111222121221111111111111111111", "positions_angstrom": [[5.218, 5.362, 7.887], [3.048, 6.315, 14.116], [8.114, 3.683, 9.318], [4.324, 3.213, 5.998], [1.137, 1.319, 5.814], [6.629, 0.207, 6.017], [0.399, 10.289, 7.968], [4.559, 6.758, 7.328], [2.545, 3.109, 10.179], [0.026, 3.495, 9.347], [2.836, 3.386, 5.357], [2.194, 7.564, 6.544], [0.839, 8.079, 9.765], [7.838, 1.337, 8.134], [1.598, 3.775, 9.074], [9.676, 5.912, 9.899], [4.456, 1.588, 6.127], [8.99, 9.259, 9.531], [5.92, 6.999, 11.576], [9.857, 2.08, 15.338], [5.241, 5.499, 9.484], [4.212, 9.996, 9.297], [3.291, 0.623, 10.0], [5.975, 2.751, 11.661], [0.028, 6.51, 5.396], [9.694, 9.84, 12.1], [10.154, 7.907, 7.549], [0.721, 6.463, 10.204], [5.563, 3.87, 5.122], [4.366, 4.037, 7.421], [2.054, 2.161, 13.741], [4.326, 9.26, 6.176], [7.028, 4.199, 5.824], [9.406, 4.617, 8.961], [0.949, 6.54, 11.768], [3.38, 8.829, 8.54], [7.637, 2.713, 6.032], [4.964, 9.222, 10.473], [4.427, 2.316, 11.836], [1.472, 2.885, 6.093], [3.848, 5.307, 11.815], [7.24, 9.37, 11.529], [5.803, 8.628, 11.699], [0.607, 7.782, 6.226], [3.498, 4.951, 13.403], [0.201, 0.11, 6.347], [8.617, 9.962, 10.925], [6.24, 4.361, 11.59], [8.918, 0.742, 15.198], [6.872, 2.234, 12.875], [5.104, 8.939, 13.122], [1.792, 2.91, 7.684], [9.182, 0.542, 6.036], [5.277, 5.57, 11.104], [7.759, 2.097, 9.525], [9.522, 5.233, 7.446], [6.296, 2.123, 10.189], [8.953, 3.232, 14.647], [10.381, 8.952, 8.782], [7.81, 1.194, 6.532], [5.103, 0.162, 6.569], [3.623, 8.076, 7.115], [1.684, 5.429, 9.27], [8.584, 1.125, 10.604], [5.194, 0.178, 8.176], [0.514, 9.245, 5.512], [6.644, 5.122, 7.119], [0.252, 3.848, 5.62], [9.777, 5.136, 5.858], [3.101, 1.86, 11.024], [4.908, 4.594, 14.152], [8.309, 4.967, 5.136], [1.852, 5.666, 18.128], [5.538, 8.502, 22.053], [5.539, 5.783, 21.868], [2.041, 7.038, 23.45], [2.04, 5.784, 21.868], [0.39, 4.739, 20.184], [9.07, 5.484, 19.57], [5.536, 1.782, 23.442], [7.308, 9.627, 20.301], [3.786, 0.489, 23.806], [3.8, 8.63, 15.743], [7.287, 9.62, 22.339], [0.288, 4.375, 22.356], [2.035, 3.257, 22.06], [1.73, 6.654, 19.834], [7.285, 2.929, 23.876], [9.035, 1.782, 23.444], [9.038, 3.26, 22.063], [5.074, 2.061, 18.776], [3.807, 9.955, 14.337], [5.813, 9.895, 18.049], [7.287, 8.184, 23.872], [2.031, 0.534, 21.855], [9.042, 5.788, 21.875], [9.035, 0.535, 21.856], [2.04, 8.504, 22.052], [8.778, 0.206, 18.384], [0.286, 2.929, 23.878], [5.536, 0.531, 21.854], [10.196, 7.246, 14.911], [3.788, 4.372, 22.349], [1.962, 10.499, 19.548], [9.014, 3.226, 18.864], [6.888, 3.183, 18.586], [3.79, 8.186, 23.871], [3.807, 4.937, 18.096], [9.305, 1.355, 19.826], [4.281, 1.613, 16.882], [7.27, 4.577, 20.265], [3.0, 0.346, 17.798], [5.539, 7.036, 23.451], [3.063, 1.426, 14.785], [3.81, 4.65, 20.133], [5.261, 0.425, 15.567], [7.285, 0.488, 23.811], [3.791, 5.741, 23.823], [9.184, 5.622, 17.603], [8.772, 8.398, 17.39], [2.408, 3.737, 13.544], [3.789, 9.62, 22.335], [7.257, 1.793, 20.025], [0.84, 1.729, 19.458], [7.289, 5.741, 23.829], [6.426, 2.598, 16.706], [9.039, 8.507, 22.061], [7.597, 7.083, 19.605], [8.908, 8.749, 19.303], [5.538, 3.256, 22.057], [0.296, 5.742, 23.832], [2.035, 1.782, 23.443], [10.287, 7.211, 19.76], [5.752, 0.404, 19.766], [5.848, 6.165, 19.91], [4.134, 6.441, 16.815], [0.29, 9.622, 22.337], [0.283, 0.487, 23.812], [9.041, 7.039, 23.457], [8.597, 6.868, 16.043], [7.288, 4.374, 22.354], [3.867, 10.008, 20.209], [3.786, 2.93, 23.872], [0.293, 8.185, 23.871], [5.86, 4.948, 18.27], [0.821, 3.518, 18.206], [6.822, 3.574, 14.766], [4.028, 8.639, 17.907], [0.041, 9.88, 20.207], [0.414, 8.204, 13.036], [3.128, 3.307, 17.194], [5.302, 6.824, 14.991], [0.503, 1.887, 14.11], [2.03, 9.23, 13.865], [7.418, 10.116, 16.408], [1.946, 7.147, 15.773], [4.134, 7.058, 19.45], [1.971, 8.515, 18.891], [0.139, 2.364, 16.661], [9.033, 1.526, 12.887], [7.044, 8.184, 15.495], [2.125, 1.441, 12.247], [7.187, 5.615, 15.326]]}, "structure_after_r2SCAN": {"cell_angstrom": [10.5, 10.5, 29.0], "elements": "Si O O Si O O O O O O O O O O Si O O O O Si O Si O Si O O O Si O O Si O Si Si O O O O O Si O O Si Si Si Si Si O O O O O O Si Si O O O Si Si Si Si O O O O O O Si Si O O O O O Hf O O Hf Hf O O O Hf Hf O Hf O Hf O O Hf O O O O O O O O O O Hf Hf O Hf O Hf Hf Hf O O Hf O O O O O O O O Hf O O O O O O Hf O O Hf O Hf Hf O Hf O Hf Hf Hf O O O O Tb Tb Tb O Tb O Tb O O Tb Ca O O O Ca O O O", "tags": "0110000011001011011111110101001001100110111010111110011011000011000001101222211212122212221112222212212111211111211122111211212112221111222121221111111111111111111", "positions_angstrom": [[5.218, 5.362, 7.887], [2.826, 6.834, 13.935], [8.226, 3.692, 9.323], [4.324, 3.213, 5.998], [1.137, 1.319, 5.814], [6.629, 0.207, 6.017], [0.399, 10.289, 7.968], [4.559, 6.758, 7.328], [2.844, 3.262, 9.993], [0.16, 3.569, 9.414], [2.836, 3.386, 5.357], [2.194, 7.564, 6.544], [0.877, 8.123, 9.758], [7.838, 1.337, 8.134], [1.711, 3.856, 9.024], [9.752, 5.96, 9.875], [4.456, 1.588, 6.127], [9.006, 9.264, 9.541], [6.047, 7.106, 11.546], [9.923, 2.796, 15.102], [5.325, 5.526, 9.479], [4.196, 10.019, 9.3], [3.262, 0.655, 9.995], [6.017, 2.786, 11.634], [0.028, 6.51, 5.396], [9.838, 9.894, 12.072], [10.154, 7.907, 7.549], [0.803, 6.492, 10.144], [5.563, 3.87, 5.122], [4.366, 4.037, 7.421], [2.13, 2.594, 13.596], [4.326, 9.26, 6.176], [7.028, 4.199, 5.824], [9.501, 4.64, 8.973], [1.111, 6.512, 11.685], [3.38, 8.829, 8.54], [7.637, 2.713, 6.032], [4.994, 9.297, 10.482], [4.497, 2.242, 11.819], [1.472, 2.885, 6.093], [3.842, 5.649, 11.73], [7.319, 9.486, 11.526], [5.897, 8.739, 11.68], [0.607, 7.782, 6.226], [3.442, 5.469, 13.334], [0.201, 0.11, 6.347], [8.724, 10.01, 10.939], [6.155, 4.43, 11.678], [9.014, 1.436, 15.176], [6.963, 2.329, 12.823], [5.272, 9.077, 13.136], [1.792, 2.91, 7.684], [9.182, 0.542, 6.036], [5.316, 5.707, 11.09], [7.821, 2.123, 9.512], [9.522, 5.233, 7.446], [6.348, 2.224, 10.146], [9.056, 3.77, 14.147], [10.381, 8.952, 8.782], [7.81, 1.194, 6.532], [5.103, 0.162, 6.569], [3.623, 8.076, 7.115], [1.753, 5.515, 9.14], [8.656, 1.164, 10.579], [5.194, 0.178, 8.176], [0.514, 9.245, 5.512], [6.644, 5.122, 7.119], [0.252, 3.848, 5.62], [9.777, 5.136, 5.858], [3.157, 1.983, 10.924], [4.88, 5.237, 14.105], [8.309, 4.967, 5.136], [2.089, 6.287, 17.985], [5.793, 9.18, 21.9], [5.794, 6.46, 21.716], [2.296, 7.715, 23.298], [2.295, 6.461, 21.716], [0.642, 5.392, 20.038], [9.303, 6.112, 19.439], [5.791, 2.46, 23.289], [7.613, 10.333, 20.162], [4.041, 1.166, 23.654], [3.608, 9.189, 15.572], [7.542, 10.297, 22.186], [0.543, 5.052, 22.204], [2.29, 3.935, 21.907], [1.985, 7.293, 19.693], [7.54, 3.607, 23.724], [9.29, 2.46, 23.292], [9.293, 3.938, 21.911], [5.346, 2.65, 18.525], [3.954, 10.414, 14.138], [6.078, 10.404, 17.99], [7.542, 8.861, 23.72], [2.286, 1.211, 21.703], [9.297, 6.466, 21.722], [9.29, 1.213, 21.703], [2.295, 9.182, 21.9], [9.016, 0.825, 18.199], [0.54, 3.606, 23.725], [5.791, 1.209, 21.702], [10.438, 7.753, 14.833], [4.043, 5.05, 22.196], [2.199, 11.126, 19.398], [9.255, 3.861, 18.74], [7.139, 3.824, 18.35], [4.044, 8.863, 23.719], [4.047, 5.519, 17.956], [9.504, 1.964, 19.662], [4.477, 2.218, 16.672], [7.49, 5.223, 20.096], [3.235, 0.984, 17.663], [5.794, 7.713, 23.299], [3.21, 1.869, 14.585], [4.047, 5.256, 19.98], [5.408, 0.872, 15.51], [7.54, 1.165, 23.659], [4.046, 6.418, 23.671], [9.319, 6.231, 17.471], [9.011, 8.98, 17.225], [2.47, 4.173, 13.502], [4.044, 10.298, 22.182], [7.477, 2.452, 19.817], [1.051, 2.326, 19.242], [7.544, 6.418, 23.676], [6.592, 3.296, 16.449], [9.294, 9.184, 21.908], [7.831, 7.74, 19.482], [9.155, 9.368, 19.13], [5.793, 3.934, 21.905], [0.551, 6.419, 23.679], [2.29, 2.46, 23.291], [10.536, 7.841, 19.571], [5.992, 1.035, 19.608], [6.088, 6.818, 19.745], [4.325, 7.045, 16.667], [0.545, 10.3, 22.184], [0.538, 1.165, 23.66], [9.296, 7.716, 23.304], [8.773, 7.424, 15.883], [7.542, 5.052, 22.201], [4.105, 10.669, 20.066], [4.041, 3.607, 23.72], [0.548, 8.862, 23.718], [6.086, 5.586, 18.108], [1.042, 4.144, 18.051], [6.935, 4.137, 14.419], [4.228, 9.27, 17.691], [0.274, 10.518, 20.056], [0.902, 8.33, 12.874], [3.307, 3.917, 17.046], [5.473, 7.374, 14.825], [0.617, 2.288, 14.055], [2.406, 9.83, 13.156], [7.603, 10.67, 16.312], [2.034, 7.478, 15.904], [4.34, 7.662, 19.285], [2.207, 9.147, 18.751], [0.123, 3.419, 16.357], [9.183, 1.662, 12.826], [7.176, 8.704, 15.45], [2.04, 1.941, 12.084], [7.393, 6.166, 15.045]]}, "notes_on_the_results": {"known_limit": "Where our DFT code holds a lanthanide's 4f shell in the core, it uses pslibrary's PAW files with an added f projector. That projector was set by agreement with VASP, so a repeat in VASP isn't wholly independent. "}, "run_times": ["melt and quench of 2 cells with the learned potential PET-MAD, 64 runs (163 atoms): 2,043 to 5,479 s each on 4 vCPUs (AMD EPYC, Intel Xeon).", "r²SCAN relaxation in our DFT code, 127 runs (163 atoms): 131 to 1,026 s each on 16 vCPUs (AMD EPYC, Intel Xeon).", "HSE06 single point in our DFT code, 4 runs (163 atoms): 568 to 912 s each on 16 vCPUs (AMD EPYC, Intel Xeon)."]}